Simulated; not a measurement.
{"formula": "Ni2IrPt2", "space_group": "R-3m", "property": "magnetic ground state among collinear orders", "method": {"name": "r²SCAN", "program": "dft", "known_error": "On metals of V to Ni other than oxides and halides in our tests, it told rightly whether a magnet has a net moment or is an antiferromagnet in 82 of 96, made strong magnets' net moments 14% too large on average, and gave moments to 13 of 22 that have no magnetic order. Its competing phases and elements may have used any of our builds. Put on one zero, their energies agreed within 0.13 meV per atom in nine of ten, but about one magnetic run in fifty ended in another state."}, "notes": ["The moments are spins alone, and a site's is that within a sphere whose radius is about 0.4 of its atom's shortest bond.", "The values with spin–orbit coupling rest on a further run, with no atom moved and the spins started along c. All the others leave it out.", "Moments that are too large can reverse the polarisation's sign, as they do in iron.", "In our tests r²SCAN made most magnetic metals' net moments too large, a few by over half. A weak moment can be several times too large, and even a large one may not be real."], "caution": "Some of these results are doubtful; see the notes after them.", "values": {"magnetic_order": "ferromagnetic", "kind_of_order_is_decided_in_this_method": true, "net_moment_μB_per_formula_unit": 3.03, "magnetisation_T": 0.52, "site_moments_μB": {"Ni": 1.01, "Ir": 0.62, "Pt": 0.26}, "spin_polarisation_at_fermi_level_percent": -63, "with_spin_orbit": {"sizes_of_spin_moments_μB": {"Ni": 0.97, "Ir": 0.55, "Pt": 0.23}, "net_spin_moment_μB_per_formula_unit": 2.81}, "without_it_on_the_same_k_points": {"sizes_of_spin_moments_μB": {"Ni": 1.0, "Ir": 0.6, "Pt": 0.25}, "net_spin_moment_μB_per_formula_unit": 2.96}, "list_of_orders": [{"order": "parallel spins", "energy_meV_per_magnetic_atom": 0}, {"order": "spins opposed in none of the Ir–Ni pairs at 2.58 Å, none of the Ni–Ni pairs at 2.69 Å, none at 4.41 Å and all at 6.67 Å", "energy_meV_per_magnetic_atom": 12.2}, {"order": "spins opposed in none of the Ni–Ni pairs at 2.69 Å, all at 4.41 Å and none at 6.67 Å (no moment on Ir)", "energy_meV_per_magnetic_atom": 19.0}]}, "structure": {"cell": {"a": 2.69, "c": 32.372}, "sites": [["Ni", "6c", 0, 0, 0.397], ["Ir", "3a", 0, 0, 0], ["Pt", "6c", 0, 0, 0.1291]], "relaxed_in": "r²SCAN", "starting_structure": "a calculated one from the Alexandria database"}, "ground_state": {"method": "r²SCAN", "program": "dft", "energy_above_hull_meV_per_atom": 104}, "notes_on_the_results": {"notes": ["By their coarse meshes of k-points, the list's energies can be several meV off.", "The polarisation is averaged over about 0.1 eV, and is negative since it favours the minority spin.", "This is the lowest state found from 13 collinear starts. The list's distances and energies, per Ni or Ir atom, are from rougher runs with fewer k-points, on the structure relaxed from parallel spins. With the two compared states relaxed and with the full k-points, the best other state lies 12.0 meV per Ni or Ir atom higher. The list leaves out further states, from +21 up."]}}